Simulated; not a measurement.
{"formula": "Rb3PrO3", "space_group": "Imma", "property": "Bader charges", "method": {"name": "r²SCAN, with Bader's analysis of the density", "program": "our DFT code", "known_error": "In our tests on ten compounds of lanthanides with 4f in the core, our DFT code's charge on the lanthanide was 0.03 to 0.08 e higher than VASP's, and no other element's differed by more."}, "notes": ["Sites are numbered by element in the order of the structure's list, and are given only where an element's atoms differ by 0.05 e or more.", "A Bader charge is not an oxidation state: in a salt it's usually smaller, and in an alloy it also counts how the atoms share the space.", "Our own script averages the atoms' charges, and gives any maximum of the density on a bond between two like atoms of a non-metal or metalloid to those atoms.", "The remaining notes are on the crystal's structure and ground state.", "Pr is calculated as trivalent, with its 4f electrons held in the core, so their moment and levels are left out. Its PAW file is pslibrary's, regenerated with an added f projector that was set by agreement with VASP.", "Pr's filled 4f level can really lie above the anions' bands, and narrow the gap greatly.", "The gap in r²SCAN is typically 20 to 30% too narrow, by our tests."], "caution": "The crystal's structure or ground state is in some doubt; see the notes after the results.", "structure": {"cell": {"a": 7.211, "b": 7.872, "c": 11.699}, "sites": [["Rb", "4e", 0, 0.25, 0.2224], ["Rb", "8f", 0.2571, 0, 0], ["Pr", "4e", 0, 0.25, 0.7866], ["O", "4e", 0, 0.25, 0.9789], ["O", "8g", 0.25, 0.5507, 0.25]], "relaxed_in": "r²SCAN", "starting_structure": "a calculated one from the Alexandria database"}, "values": {"mean_charges_e": {"Rb": 0.78, "Pr": 2.02, "O": -1.46}, "charges_of_unlike_sites_e": {"O1": -1.42, "O2": -1.48}, "mean_basin_volumes_Å3": {"Rb": 28.1, "Pr": 21.1, "O": 19.4}}, "ground_state": {"method": "r²SCAN", "program": "our DFT code", "energy_above_hull_meV_per_atom": 33, "magnetic_order_without_4f_moments": "none"}, "notes_on_the_results": {"notes": ["The remaining notes are on the crystal's structure and ground state.", "Learned potentials relaxed some other structures of this formula and put them higher, and DFT didn't calculate them, so one may still be lower."]}, "run_times": {"this_property": ["Our DFT code, r²SCAN single point with Bader charges (14 atoms, 5×5×5 k-mesh): 17 s on 4 vCPUs (AMD EPYC)."]}}